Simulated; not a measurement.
{"formula": "Ni2Pt3Cu", "space_group": "P4/mmm", "property": "electric field gradients and quadrupole couplings", "method": {"name": "r²SCAN", "program": "our DFT code", "known_error": "These runs use our DFT code's usual PAW data, as the ground state did."}, "notes": ["The gradients are for atoms at rest. Vzz is the tensor's principal value of largest size. A coupling is the size of eQVzz/h, for the isotope's tabulated quadrupole moment Q (Stone, IAEA, INDC(NDS)-0833, 2021). A site's number counts its element's sites in the structure's order.", "Spin–orbit coupling is left out, which can move the gradients at and beside Pt. In our tests it moved some heavy elements' by next to nothing, and Bi's in Bi₂Se₃ by over half.", "The gradients are those of the magnetic state, whose order, uneven filling of the orbitals or slight distortion can give a site a gradient or an asymmetry that the structure's symmetry forbids. Where it makes a site's atoms differ, the largest is given. An NQR line leaves out the hyperfine field of that order, which would split it.", "The remaining notes are on the crystal's structure and ground state.", "r²SCAN can give a metal moments that are too large, or that the real one lacks, and can choose the wrong order."], "caution": "Some of these results are doubtful; see the notes after them.", "structure": {"cell": {"a": 2.726, "c": 10.705}, "sites": [["Ni", "2g", 0, 0, 0.1663], ["Pt", "1c", 0.5, 0.5, 0], ["Pt", "2h", 0.5, 0.5, 0.3295], ["Cu", "1b", 0, 0, 0.5]], "relaxed_in": "r²SCAN", "starting_structure": "a calculated one from the Alexandria database"}, "values": {"sites": {"Ni": {"Vzz_1e21_V_per_m2": 3.91, "asymmetry": 0.0, "isotope": "61Ni", "quadrupole_coupling_size_MHz": 15.3, "highest_NQR_line_MHz": 7.67}, "Pt1": {"Vzz_1e21_V_per_m2": 4.59, "asymmetry": 0.0, "Vzz_axis": "along c"}, "Pt2": {"Vzz_1e21_V_per_m2": 7.61, "asymmetry": 0.0, "Vzz_axis": "along c"}, "Cu": {"Vzz_1e21_V_per_m2": -0.6, "asymmetry": 0.0, "isotope": "63Cu", "quadrupole_coupling_size_MHz": 3.19, "highest_NQR_line_MHz": 1.6}}}, "ground_state": {"method": "r²SCAN", "program": "our DFT code", "energy_above_hull_meV_per_atom": 6, "magnetic_order": "ferromagnetic"}, "notes_on_the_results": {"notes": ["By Löwdin's projections in our DFT code, Pt1's d orbitals hold 9.03 electrons, and dxy + dx²−y² − (dxz + dyz)/2 − dz² is −0.10, with z along the axis of Vzz; Pt2's d orbitals hold 9.09 electrons, and dxy + dx²−y² − (dxz + dyz)/2 − dz² is −0.11, with z along the axis of Vzz. These counts move charge from anions to cations, so they compare only between sites with like neighbours, and to about 0.03 electron. A positive imbalance makes Vzz more positive, but uneven p orbitals, which aren't counted, often outweigh it.", "The gradient at Pt1 and Pt2 is what is left of large parts that cancel.", "The gradient at Ni is less sure than the known error says. In our repeats of gradients over 0.3 × 10²¹ V/m² that passed our other checks, our DFT code's and VASP's sizes differed by over a quarter at 17 of 48 sites of Ni, against 4% of the sites of most other elements.", "At Ni and Cu, a coarser mesh of k-points may change the gradient by up to a quarter, or by 0.04 × 10²¹ V/m² where it is small.", "We haven't compared a gradient at Pt1 and Pt2 with measurement, so the known error doesn't cover it."]}, "run_times": {"this_property": ["Our DFT code, r²SCAN single point with electric field gradients (6 atoms, 4,840 k-points, spin-polarised): 55 s on 16 vCPUs (Intel Xeon).", "Our DFT code, r²SCAN single point with electric field gradients on a coarser k-mesh as a check (6 atoms, 2,312 k-points, spin-polarised): 2.1 min on 4 vCPUs (Intel Xeon).", "Our DFT code, r²SCAN single point (6 atoms, 1,296 k-points, spin-polarised): 69 s on 4 vCPUs (AMD EPYC).", "Together these used 28 vCPU-minutes."]}}